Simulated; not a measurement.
{"formula": "CsBiBe2Cl8", "space_group": "R-3", "property": "band gap", "method": {"name": "HSE06, without phonons or spin–orbit coupling, but for the values that name the coupling", "program": "dft", "known_error": "In our tests on 56 compounds of Tl, Pb or Bi, HSE06 without spin–orbit coupling missed the measured gap by 0.5 eV on average, and was usually too wide."}, "notes": ["The change that spin–orbit coupling makes to the gap is from HSE06 made self-consistent with it.", "In our tests on 16 gaps under 4 eV, HSE06 with the coupling was 0.2 eV narrower than measured on average, and it can be 1 eV narrower in an ionic crystal.", "Coordinates of k are in the reciprocal axes of the conventional cell."], "caution": "The crystal's structure or ground state is in some doubt; see the notes after the results.", "structure": {"cell": {"a": 6.207, "c": 27.611}, "sites": [["Cs", "3a", 0, 0, 0], ["Bi", "3b", 0, 0, 0.5], ["Be", "6c", 0, 0, 0.2507], ["Cl", "6c", 0, 0, 0.3207], ["Cl", "18f", 0.0169, 0.3201, 0.7757]], "relaxed_in": "r²SCAN+rVV10", "starting_structure": "a calculated one from the Alexandria database"}, "values": {"band_gap_eV": 4.64, "gap_type": "indirect", "valence_top_at": "zone-boundary point k = (0, 0.5, 1)", "conduction_bottom_at": "zone-boundary point k = (0.5, 0, 0.5)", "least_direct_gap_eV": 4.7, "least_direct_gap_at": "zone-boundary point k = (0, 0.5, 1)", "band_gap_with_spin_orbit_eV": 3.37, "gap_type_with_spin_orbit": "direct, or nearly so", "least_direct_gap_with_spin_orbit_eV": 3.37}, "ground_state": {"method": "r²SCAN+rVV10", "program": "dft", "energy_above_hull_meV_per_atom": 24, "band_gap_eV": 3.92, "band_gap_with_spin_orbit_eV": 2.67, "magnetic_order": "none"}, "notes_on_the_results": {"notes": ["The remaining notes are on the crystal's structure and ground state.", "The crystal's relaxation moved far from the starting structure."]}, "run_times": {"this_property": ["HSE06 single point with band energies, 2 runs (12 atoms): 9 s (25 k-points, bands at 5 k-points) and 17 s (16 k-points, bands at 2 k-points) on 16 vCPUs.", "HSE06+SOC single point with band energies (12 atoms, 16 k-points, bands at 2 k-points): 41 s on 16 vCPUs (AMD EPYC).", "Together these used 18 vCPU-minutes."]}}